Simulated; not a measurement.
{"series": "Ions by the loss of F from RuF₄₋ₙClₙ, in the gas", "what_changes": "the number of F ligands that Cl replaces, n", "about": "These values are gathered from the members' own records, and the series may have further members that aren't given here. A pair of members is compared in the methods that have both. The methods disagree on it if two put it in opposite orders, each by more than any stated margin, and it's otherwise too close to tell if one is within that margin. Signs are counted likewise. A percentage is null where the mean size is within the margin. Agreement between methods doesn't show that they're right.", "quantities": [{"quantity": "the threshold at 0 K of dissociative attachment, with the electron on what is lost, in eV", "methods_and_checks": ["A threshold is the least energy that an electron has to bring for the parts at rest, with no barrier or resonance calculated, and a negative one means that the step gives out energy. Single points in PySCF, in a triple-zeta basis with diffuse functions (quadruple zeta for CCSD(T)), on ωB97X-D3(BJ) structures, with a shared spin–orbit shift and, unless the value is vertical, zero-point energy. A member may never have been made. Each ion has the lowest form that any start reached. Other isomers weren't searched for, and may lie lower. Thresholds of attachment aren't checked against measurements."], "members": [{"member": "e⁻ + RuF4 → RuF3 + F⁻", "ωB97M-V": -0.06, "PBE0-D3(BJ)": 0.24, "r²SCAN-D4": 0.68, "B2GP-PLYP-D3(BJ)": 0.09, "CCSD(T)": 0.16}, {"member": "e⁻ + RuF3Cl → RuF2Cl + F⁻", "note": "The singlet of RuF3Cl lies too close to its quintet to be sure of its spin.", "ωB97M-V": -0.36, "PBE0-D3(BJ)": -0.09, "r²SCAN-D4": 0.36, "B2GP-PLYP-D3(BJ)": -0.22, "CCSD(T)": -0.18}, {"member": "e⁻ + RuF2Cl2 → RuFCl2 + F⁻", "note": "The methods disagree on the spin of RuF2Cl2: the quintet is lower in PBE0-D3(BJ), r²SCAN-D4 and B2GP-PLYP-D3(BJ), by up to 0.23 eV. The relaxed RuF2Cl2 is taken as the triplet in every method. The singlet of RuF2Cl2 lies too close to its triplet to be sure of its spin. Its own record has more doubts.", "ωB97M-V": -0.26, "PBE0-D3(BJ)": -0.13, "r²SCAN-D4": 0.11, "B2GP-PLYP-D3(BJ)": -0.16, "CCSD(T)": -0.24}, {"member": "e⁻ + RuFCl3 → RuCl3 + F⁻", "note": "The methods disagree on the spin of RuFCl3: the quintet is lower in PBE0-D3(BJ) and r²SCAN-D4, by up to 0.18 eV. The relaxed RuFCl3 is taken as the singlet in every method.", "ωB97M-V": -0.1, "PBE0-D3(BJ)": -0.1, "r²SCAN-D4": 0.08, "B2GP-PLYP-D3(BJ)": -0.06, "CCSD(T)": -0.16}], "agreement": {"margin": 0.05, "all methods": {"on_each_member's_sign": {"agree": 0, "disagree": 4}, "on_each_pair's_order": {"agree": 2, "disagree": 2, "too_close_to_tell": 2}}, "PBE0-D3(BJ) against ωB97M-V": {"on_each_member's_sign": {"agree": 3, "disagree": 1}, "on_each_pair's_order": {"agree": 2, "disagree": 0, "too_close_to_tell": 4}, "mean_difference": 0.175, "mean_absolute_difference_as_percent_of_the_mean_size": 89.7, "mean_absolute_difference_in_changes_between_members_as_percent_of_their_mean_size": 98.1}, "r²SCAN-D4 against ωB97M-V": {"on_each_member's_sign": {"agree": 0, "disagree": 4}, "on_each_pair's_order": {"agree": 2, "disagree": 2, "too_close_to_tell": 2}, "mean_difference": 0.502, "mean_absolute_difference_as_percent_of_the_mean_size": 257.7, "mean_absolute_difference_in_changes_between_members_as_percent_of_their_mean_size": 191.5}, "B2GP-PLYP-D3(BJ) against ωB97M-V": {"on_each_member's_sign": {"agree": 3, "disagree": 1}, "on_each_pair's_order": {"agree": 5, "disagree": 0, "too_close_to_tell": 1}, "mean_difference": 0.107, "mean_absolute_difference_as_percent_of_the_mean_size": 55.1, "mean_absolute_difference_in_changes_between_members_as_percent_of_their_mean_size": 34.9}, "CCSD(T) against ωB97M-V": {"on_each_member's_sign": {"agree": 3, "disagree": 1}, "on_each_pair's_order": {"agree": 3, "disagree": 1, "too_close_to_tell": 2}, "mean_difference": 0.09, "mean_absolute_difference_as_percent_of_the_mean_size": 61.5, "mean_absolute_difference_in_changes_between_members_as_percent_of_their_mean_size": 94.3}}}, {"quantity": "the threshold at 0 K of dissociative ionisation, in eV", "methods_and_checks": ["A threshold is the least energy that an electron has to bring for the parts at rest, with no barrier or resonance calculated, and a negative one means that the step gives out energy. Single points in PySCF, in a triple-zeta basis with diffuse functions (quadruple zeta for CCSD(T)), on ωB97X-D3(BJ) structures, with a shared spin–orbit shift and, unless the value is vertical, zero-point energy. A member may never have been made. Each ion has the lowest form that any start reached. Other isomers weren't searched for, and may lie lower. The check that follows covers only the members that are marked as within it. On 16 measured thresholds of dissociative ionisation (of halomethanes, three hydrides and three carbonyls), ωB97M-V is off by a mean of 0.25 eV (2.1%), which passes the limit of 3% that was set beforehand, as do its trends."], "members": [{"member": "e⁻ + RuF4 → RuF3⁺ + F + 2 e⁻", "note": "The methods disagree on the spin of RuF3⁺: the quintet is lower in PBE0-D3(BJ) and r²SCAN-D4, by up to 0.10 eV. The relaxed RuF3⁺ is taken as the triplet in every method.", "ωB97M-V": 13.99, "PBE0-D3(BJ)": 14.06, "r²SCAN-D4": 14.31, "B2GP-PLYP-D3(BJ)": 14.03, "CCSD(T)": 14.19}, {"member": "e⁻ + RuF3Cl → RuF2Cl⁺ + F + 2 e⁻", "note": "The singlet of RuF3Cl lies too close to its quintet to be sure of its spin. The triplet of RuF2Cl⁺ lies too close to its quintet to be sure of its spin.", "ωB97M-V": 13.43, "PBE0-D3(BJ)": 13.33, "r²SCAN-D4": 13.53, "B2GP-PLYP-D3(BJ)": 13.29, "CCSD(T)": 13.44}, {"member": "e⁻ + RuF2Cl2 → RuFCl2⁺ + F + 2 e⁻", "note": "The methods disagree on the spin of RuF2Cl2: the quintet is lower in PBE0-D3(BJ), r²SCAN-D4 and B2GP-PLYP-D3(BJ), by up to 0.23 eV. The relaxed RuF2Cl2 is taken as the triplet in every method. The singlet of RuF2Cl2 lies too close to its triplet to be sure of its spin. Its own record has more doubts.", "ωB97M-V": 13.1, "PBE0-D3(BJ)": 12.91, "r²SCAN-D4": 12.98, "B2GP-PLYP-D3(BJ)": 12.82, "CCSD(T)": 12.97}, {"member": "e⁻ + RuFCl3 → RuCl3⁺ + F + 2 e⁻", "note": "The methods disagree on the spin of RuFCl3: the quintet is lower in PBE0-D3(BJ) and r²SCAN-D4, by up to 0.18 eV. The relaxed RuFCl3 is taken as the singlet in every method.", "ωB97M-V": 12.93, "PBE0-D3(BJ)": 12.61, "r²SCAN-D4": 12.62, "B2GP-PLYP-D3(BJ)": 12.59, "CCSD(T)": 12.69}], "agreement": {"margin": 0.05, "all methods": {"on_each_member's_sign": {"agree": 4, "disagree": 0}, "on_each_pair's_order": {"agree": 6, "disagree": 0}}, "PBE0-D3(BJ) against ωB97M-V": {"on_each_member's_sign": {"agree": 4, "disagree": 0}, "on_each_pair's_order": {"agree": 6, "disagree": 0}, "mean_difference": -0.135, "mean_absolute_difference_as_percent_of_the_mean_size": 1.3, "mean_absolute_difference_in_changes_between_members_as_percent_of_their_mean_size": 35.9}, "r²SCAN-D4 against ωB97M-V": {"on_each_member's_sign": {"agree": 4, "disagree": 0}, "on_each_pair's_order": {"agree": 6, "disagree": 0}, "mean_difference": -0.0025, "mean_absolute_difference_as_percent_of_the_mean_size": 1.6, "mean_absolute_difference_in_changes_between_members_as_percent_of_their_mean_size": 60.1}, "B2GP-PLYP-D3(BJ) against ωB97M-V": {"on_each_member's_sign": {"agree": 4, "disagree": 0}, "on_each_pair's_order": {"agree": 6, "disagree": 0}, "mean_difference": -0.18, "mean_absolute_difference_as_percent_of_the_mean_size": 1.5, "mean_absolute_difference_in_changes_between_members_as_percent_of_their_mean_size": 36.5}, "CCSD(T) against ωB97M-V": {"on_each_member's_sign": {"agree": 4, "disagree": 0}, "on_each_pair's_order": {"agree": 6, "disagree": 0}, "mean_difference": -0.04, "mean_absolute_difference_as_percent_of_the_mean_size": 1.1, "mean_absolute_difference_in_changes_between_members_as_percent_of_their_mean_size": 41.6}}}, {"quantity": "the threshold at 0 K of dissociative attachment, with the electron on what remains, in eV", "methods_and_checks": ["A threshold is the least energy that an electron has to bring for the parts at rest, with no barrier or resonance calculated, and a negative one means that the step gives out energy. Single points in PySCF, in a triple-zeta basis with diffuse functions (quadruple zeta for CCSD(T)), on ωB97X-D3(BJ) structures, with a shared spin–orbit shift and, unless the value is vertical, zero-point energy. A member may never have been made. Each ion has the lowest form that any start reached. Other isomers weren't searched for, and may lie lower. Thresholds of attachment aren't checked against measurements."], "members": [{"member": "e⁻ + RuF4 → RuF3⁻ + F", "ωB97M-V": 0.29, "PBE0-D3(BJ)": 0.67, "r²SCAN-D4": 1.3, "B2GP-PLYP-D3(BJ)": 0.43, "CCSD(T)": 0.39}, {"member": "e⁻ + RuF3Cl → RuF2Cl⁻ + F", "note": "CCSD(T) is unsure, since its triples move it by 0.64 eV for this value. The singlet of RuF3Cl lies too close to its quintet to be sure of its spin.", "ωB97M-V": -0.22, "PBE0-D3(BJ)": 0.18, "r²SCAN-D4": 0.82, "B2GP-PLYP-D3(BJ)": -0.01, "CCSD(T)": -0.09}, {"member": "e⁻ + RuF2Cl2 → RuFCl2⁻ + F", "note": "The methods disagree on the spin of RuF2Cl2: the quintet is lower in PBE0-D3(BJ), r²SCAN-D4 and B2GP-PLYP-D3(BJ), by up to 0.23 eV. The relaxed RuF2Cl2 is taken as the triplet in every method. CCSD(T) is unsure, since its triples move it by 0.72 eV for this value. Its own record has more doubts.", "ωB97M-V": -0.5, "PBE0-D3(BJ)": -0.25, "r²SCAN-D4": 0.27, "B2GP-PLYP-D3(BJ)": -0.32, "CCSD(T)": -0.49}, {"member": "e⁻ + RuFCl3 → RuCl3⁻ + F", "note": "The methods disagree on the spin of RuFCl3: the quintet is lower in PBE0-D3(BJ) and r²SCAN-D4, by up to 0.18 eV. The relaxed RuFCl3 is taken as the singlet in every method. CCSD(T) is unsure, since its triples move it by 0.82 eV for this value.", "ωB97M-V": -0.63, "PBE0-D3(BJ)": -0.46, "r²SCAN-D4": -0.01, "B2GP-PLYP-D3(BJ)": -0.37, "CCSD(T)": -0.64}], "agreement": {"margin": 0.05, "all methods": {"on_each_member's_sign": {"agree": 1, "disagree": 2, "too_close_to_tell": 1}, "on_each_pair's_order": {"agree": 5, "disagree": 0, "too_close_to_tell": 1}}, "PBE0-D3(BJ) against ωB97M-V": {"on_each_member's_sign": {"agree": 3, "disagree": 1}, "on_each_pair's_order": {"agree": 6, "disagree": 0}, "mean_difference": 0.3, "mean_absolute_difference_as_percent_of_the_mean_size": 73.2, "mean_absolute_difference_in_changes_between_members_as_percent_of_their_mean_size": 27.0}, "r²SCAN-D4 against ωB97M-V": {"on_each_member's_sign": {"agree": 1, "disagree": 2, "too_close_to_tell": 1}, "on_each_pair's_order": {"agree": 6, "disagree": 0}, "mean_difference": 0.86, "mean_absolute_difference_as_percent_of_the_mean_size": 209.8, "mean_absolute_difference_in_changes_between_members_as_percent_of_their_mean_size": 49.3}, "B2GP-PLYP-D3(BJ) against ωB97M-V": {"on_each_member's_sign": {"agree": 3, "disagree": 0, "too_close_to_tell": 1}, "on_each_pair's_order": {"agree": 5, "disagree": 0, "too_close_to_tell": 1}, "mean_difference": 0.198, "mean_absolute_difference_as_percent_of_the_mean_size": 48.2, "mean_absolute_difference_in_changes_between_members_as_percent_of_their_mean_size": 12.8}, "CCSD(T) against ωB97M-V": {"on_each_member's_sign": {"agree": 4, "disagree": 0}, "on_each_pair's_order": {"agree": 6, "disagree": 0}, "mean_difference": 0.0575, "mean_absolute_difference_as_percent_of_the_mean_size": 15.2, "mean_absolute_difference_in_changes_between_members_as_percent_of_their_mean_size": 16.8}}}]}